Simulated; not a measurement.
{"conductor": "Ru (hcp)", "grain_boundary": "asymmetric 86° boundary (8 -9 1 5)/(4 -3 -1 -15)", "guest": "O", "series": ["One O atom in each repeat of the asymmetric 86° boundary (8 -9 1 5)/(4 -3 -1 -15) of Ru (hcp)"], "method_of_the_energies": "Plane-wave PAW DFT in our DFT code, at 0 K, without vibrations or spin–orbit coupling. The periodic cell has 234 atoms, and two boundaries about 16 Å apart, which an inversion makes alike. r²SCAN relaxed its atoms (to 0.015 eV/Å, on a coarser mesh, and without the program's test for saddles) and its third vector. The energies are single points on a mesh of 20 k-points in the whole zone, in a single layer along the normal, with a Gaussian smearing of 0.15 eV extrapolated to none, and with the search for lower electronic states on. Those in PBEsol and RPBE are on r²SCAN's structures, scaled evenly to each method's own bulk volume. The plane waves fade out smoothly around 540 eV in r²SCAN, 510 eV in PBEsol and 510 eV in RPBE. The segregation energy is the cost of moving the guest to the boundary from the perfect crystal, so a negative one favours the boundary. In the perfect crystal the guest has the lowest of 3 forms that r²SCAN relaxed, in holes that a learned potential proposed or in an atom's place. That cell is fixed, and has 144 sites and 66 k-points. Any of the host's atoms that are gained or lost count at the bulk's energy. The clean boundary has the same cutoffs and k-points.", "method_of_the_resistance": "Landauer transmission at zero bias between two semi-infinite perfect crystals, from plane-wave PAW DFT in our DFT code, in r²SCAN, PBEsol and LAK (the meta-GGA of Lebeda, Aschebrock and Kümmel), all on one structure. The junction's potential comes from a slab of 350 atoms, with about 15 Å or more of each crystal, k-points that span 38 Å or more, a Gaussian smearing of 0.1 eV and no search for lower electronic states. Each crystal's potential comes from a bulk run of its own. The plane waves fade out smoothly around 540 eV in r²SCAN, 510 eV in PBEsol and 570 eV in LAK. The conductance per area, G, is averaged over the electrons' energies at 300 K, with the atoms at rest, and is summed over 52 inequivalent k-points in r²SCAN, on a fixed mesh of 10×10. With G₁ and G₂ the perfect crystals' ballistic conductances, the specific resistance is 1/G − (1/G₁ + 1/G₂)/2, a formula that takes the arriving electrons' directions to be randomised. 1 fΩ m² is 10⁻¹⁵ Ω m². The junction is one boundary of the periodic cell, cut midway to the next on each side, and not relaxed again. The program's second, refined self-consistent run was left out.", "structure_found_by": "The clean boundary is the lowest that r²SCAN relaxed after a search on learned potentials. The learned potential PET-MAD relaxed one O atom in each of 161 of the boundary's holes, which gave 143 unlike sites that lie within 4 Å of its plane and beside a disturbed atom. This series takes that potential's three lowest, and others spread evenly over its ranks. This one was number 105 from the lowest, and r²SCAN relaxed it, with no annealing. The guests repeat with the cell.", "tests": "For three lone O and C atoms at such boundaries in Ru and Cu, finer meshes at the boundary changed the segregation energy by at most 0.025 eV (2.5%). A finer sum over k-points, with 15 Å of each crystal in place of 11, changed the added resistance by at most 3% of itself. Thicker grains weren't tested with a guest. Without one, grains about 1.7 times as thick changed the resistance by 7% in MoSi2, by 4% in Cu and by under 2% in seven other conductors. On 15 ordered grain boundaries in 11 conductors, 25 Å of each crystal in the slab changed the resistance by at most 0.5%. As a second code, SIESTA with TBtrans repeated 21 of our smaller general boundaries and faults in PBEsol, on the same structures and by the same formula. Of those, 9 had guests, and all were drawn at random. Our DFT code's whole resistance differed from SIESTA's by a median 0.9%, and by at most 19%.", "lab_check": "We found no usable measurement of what a known amount of an impurity adds to a boundary's resistance. On elemental metals' clean boundaries this method missed its lab check, as in earlier studies, since real polycrystals resisted up to several times as much. These energies haven't been compared with measurements.", "geometry": {"chosen": "At random, from the boundaries with unlike planes on the two sides that fit a small periodic cell, are turned by over 15° and lie over 10° from a symmetric one. It stands for a general boundary, but isn't a draw from a real film's.", "lower grain": {"plane": "(8 -9 1 5)", "along_x": "[0 -1 1 -2]"}, "upper grain": {"plane": "(4 -3 -1 -15)", "along_x": "[-2 -5 7 0]"}, "disorientation_deg": 86, "that_smallest_equivalent_rotation's_axis_from_the_boundary's_normal_deg": 52, "largest_strain_of_either_grain_in_the_plane_percent": 0.14, "r²SCAN_lattice_constants_A": [2.704, 2.704, 4.262]}, "guests_per_nm2": 0.97, "segregation_energy_eV": {"r²SCAN": -0.96, "PBEsol": -1.02, "RPBE": -0.93}, "resistance": {"r²SCAN": {"specific_resistance_fOhm_m2": 0.863, "conductance_per_fOhm_m2": 0.6792, "perfect_crystal's_ballistic_conductance_per_fOhm_m2": {"lower grain": 1.53, "upper grain": 1.76}, "percent_of_channels_reflected": {"lower grain": 55.7, "upper grain": 61.4}, "percent_that_must_reflect_for_want_of_a_channel_at_the_same_wavevector_of_this_cell": {"lower grain": 0.0, "upper grain": 13.0}, "change_in_the_resistance_on_every_other_k_point_percent": 0.6}, "PBEsol": {"specific_resistance_fOhm_m2": 0.863, "conductance_per_fOhm_m2": 0.6777, "perfect_crystal's_ballistic_conductance_per_fOhm_m2": {"lower grain": 1.53, "upper grain": 1.75}, "percent_of_channels_reflected": {"lower grain": 55.6, "upper grain": 61.3}, "percent_that_must_reflect_for_want_of_a_channel_at_the_same_wavevector_of_this_cell": {"lower grain": 0.0, "upper grain": 13.0}, "change_in_the_resistance_on_every_other_k_point_percent": 0.4}, "LAK": {"specific_resistance_fOhm_m2": 0.872, "conductance_per_fOhm_m2": 0.6757, "perfect_crystal's_ballistic_conductance_per_fOhm_m2": {"lower grain": 1.54, "upper grain": 1.77}, "percent_of_channels_reflected": {"lower grain": 56.0, "upper grain": 61.8}, "percent_that_must_reflect_for_want_of_a_channel_at_the_same_wavevector_of_this_cell": {"lower grain": 0.0, "upper grain": 13.0}, "change_in_the_resistance_on_every_other_k_point_percent": 0.6}}, "its_range_across_methods_as_percent_of_their_mean": 1.0, "resistivity_that_one_such_boundary_across_a_line_every_10_nm_would_add_uOhm_cm": {"r²SCAN": 8.63, "PBEsol": 8.63, "LAK": 8.72}, "the_clean_boundary": {"r²SCAN_energy_J_m2": 2.27, "specific_resistance_fOhm_m2": {"r²SCAN": 0.814, "PBEsol": 0.816, "LAK": 0.822}}, "added_resistance": {"fOhm_m2": {"r²SCAN": 0.049, "PBEsol": 0.047, "LAK": 0.05}, "as_percent_of_the_clean": {"r²SCAN": 6.0, "PBEsol": 5.8, "LAK": 6.0}, "agreement": "Every method has the resistance rise.", "fOhm_m2_on_every_other_k_point": {"r²SCAN": 0.047, "PBEsol": 0.046, "LAK": 0.048}}, "the_boundary": {"about": "In r²SCAN, against the perfect crystal with as many atoms. An atom is disturbed if its dozen or so nearest neighbours lie, as a root mean square, over 0.26 Å from their places on either side. Those counts, the distances and the holes are of the host's atoms alone. A guest's neighbours reach to 1.25 times its shortest bond to another element, allowing for the atoms' sizes.", "guests": [{"height_over_the_boundary's_plane_A": 1.8, "neighbours_A": [["Ru", 1.91], ["Ru", 1.94], ["Ru", 1.94], ["Ru", 1.97]], "Voronoi_volume_A3": 10.7, "Bader_charge_e": -0.97}], "the_guest_in_the_bulk": {"sort": "an added atom", "neighbours_A": [["Ru", 1.88], ["Ru", 1.91], ["Ru", 1.91], ["Ru", 1.91]], "Voronoi_volume_A3": 9.9, "Bader_charge_e": -0.98}, "farthest_that_a_host_atom_moved_A": 0.32, "with_the_guests": {"repeat's_area_A2": 103.6, "excess_volume_A3_per_A2": 0.41, "disturbed_atoms_per_nm2": 40.6, "thickness_of_their_layer_A": 7.0, "change_in_pairs_within_3.24_A_per_nm2": {"Ru–Ru": -19.3}, "shortest_distances_A": {"Ru–Ru": {"here": 2.39, "in_the_bulk": 2.64}}, "roomiest_hole's_distance_to_its_atoms_A": {"here": 2.21, "in_the_bulk": 1.89}}, "clean": {"repeat's_area_A2": 103.6, "excess_volume_A3_per_A2": 0.33, "disturbed_atoms_per_nm2": 38.6, "thickness_of_their_layer_A": 6.7, "change_in_pairs_within_3.24_A_per_nm2": {"Ru–Ru": -19.3}, "shortest_distances_A": {"Ru–Ru": {"here": 2.38, "in_the_bulk": 2.64}}, "roomiest_hole's_distance_to_its_atoms_A": {"here": 2.19, "in_the_bulk": 1.89}}}, "structure": {"repeat_in_the_plane_A": [[9.7382, 0.0, 0.0], [0.3638, 10.6345, 0.0]], "lower_crystal": {"fills_the_heights_below_A": -0.13, "vectors_A": [[9.7382, 0.0, 0.0], [0.3638, 10.6345, 0.0], [1.1266, -2.4437, 0.2608]], "atoms_A": [["Ru", 5.617, 1.09, -0.022], ["Ru", 4.123, 0.629, 2.108]]}, "atoms_between_A": [["Ru", 5.618, 1.089, -0.021], ["Ru", 4.484, 9.546, 0.021], ["Ru", 7.107, 9.277, 0.233], ["Ru", 5.614, 7.1, 0.285], ["Ru", 8.234, 6.831, 0.503], ["Ru", 6.734, 4.656, 0.547], ["Ru", 9.357, 4.391, 0.766], ["Ru", 7.857, 2.217, 0.807], ["Ru", 0.746, 1.952, 1.025], ["Ru", 9.35, 10.405, 1.063], ["Ru", 2.238, 10.138, 1.288], ["Ru", 0.744, 7.959, 1.315], ["Ru", 3.368, 7.699, 1.538], ["Ru", 1.873, 5.521, 1.585], ["Ru", 4.501, 5.252, 1.811], ["Ru", 2.998, 3.077, 1.852], ["Ru", 5.613, 2.809, 2.056], ["Ru", 4.125, 0.629, 2.112], ["Ru", 6.737, 0.367, 2.314], ["Ru", 5.619, 8.827, 2.369], ["Ru", 8.236, 8.546, 2.576], ["Ru", 6.749, 6.374, 2.636], ["Ru", 9.364, 6.108, 2.832], ["Ru", 7.877, 3.924, 2.91], ["Ru", 0.762, 3.678, 3.108], ["Ru", 8.995, 1.49, 3.154], ["Ru", 1.892, 1.222, 3.348], ["Ru", 0.759, 9.684, 3.429], ["Ru", 3.38, 9.41, 3.621], ["Ru", 1.863, 7.252, 3.673], ["Ru", 4.497, 6.98, 3.862], ["Ru", 2.986, 4.815, 3.945], ["Ru", 5.612, 4.521, 4.161], ["Ru", 4.098, 2.34, 4.206], ["Ru", 6.705, 2.072, 4.406], ["Ru", 5.572, 10.517, 4.495], ["Ru", 8.205, 10.277, 4.627], ["Ru", 6.742, 8.084, 4.739], ["Ru", 9.379, 7.82, 4.925], ["Ru", 7.884, 5.641, 4.991], ["Ru", 0.77, 5.408, 5.233], ["Ru", 9.014, 3.257, 5.236], ["Ru", 0.396, 0.777, 5.413], ["Ru", 1.875, 2.952, 5.482], ["Ru", 1.913, 8.993, 5.777], ["Ru", 2.984, 0.527, 5.784], ["Ru", 3.017, 6.543, 5.949], ["Ru", 4.52, 8.69, 6.059], ["Ru", 5.602, 6.258, 6.193], ["Ru", 4.131, 4.021, 6.282], ["Ru", 6.78, 3.745, 6.509], ["Ru", 7.876, 1.342, 6.572], ["Ru", 5.235, 1.599, 6.671], ["Ru", 6.714, 9.829, 6.83], ["Ru", 9.32, 9.528, 6.836], ["Ru", 7.867, 7.341, 7.067], ["Ru", 0.85, 7.169, 7.293], ["Ru", 9.017, 4.979, 7.377], ["Ru", 1.908, 4.646, 7.5], ["Ru", 2.804, 2.133, 7.83], ["Ru", 0.258, 1.287, 7.95], ["Ru", 3.913, 10.11, 8.161], ["Ru", 4.034, 5.81, 8.188], ["Ru", 6.619, 5.437, 8.421], ["Ru", 5.684, 8.09, 8.552], ["Ru", 1.373, 9.568, 8.575], ["Ru", 5.145, 3.452, 8.58], ["Ru", 6.818, 0.942, 8.717], ["Ru", 8.056, 3.164, 8.899], ["Ru", 8.224, 9.026, 8.995], ["Ru", 0.849, 3.276, 9.22], ["Ru", 3.132, 7.891, 9.366], ["Ru", 4.405, 1.379, 9.69], ["Ru", 0.469, 7.349, 9.736], ["Ru", 1.981, 0.908, 10.035], ["Ru", 7.715, 6.779, 10.065], ["Ru", 9.107, 0.307, 10.339], ["Ru", 5.055, 6.084, 10.403], ["Ru", 2.384, 5.474, 10.432], ["O", 6.176, 1.439, 10.482], ["Ru", 9.469, 4.999, 10.67], ["Ru", 6.891, 10.15, 10.762], ["Ru", 4.254, 9.682, 10.907], ["Ru", 6.883, 4.323, 10.98], ["Ru", 1.627, 9.177, 11.136], ["Ru", 4.266, 3.736, 11.26], ["Ru", 1.711, 3.171, 11.521], ["Ru", 8.791, 8.627, 11.53], ["Ru", 8.749, 2.597, 11.707], ["Ru", 6.127, 7.974, 11.746], ["Ru", 3.486, 7.384, 11.95], ["Ru", 3.517, 1.343, 12.202], ["Ru", 0.903, 6.765, 12.235], ["Ru", 6.164, 2.092, 12.279], ["Ru", 0.878, 0.781, 12.492], ["Ru", 8.002, 6.173, 12.542], ["Ru", 8.012, 0.197, 12.795], ["Ru", 5.379, 5.554, 12.846], ["Ru", 2.78, 4.989, 12.994], ["Ru", 5.723, 10.198, 13.099], ["Ru", 0.152, 4.389, 13.233], ["Ru", 3.13, 9.624, 13.292], ["Ru", 7.308, 3.848, 13.578], ["Ru", 0.525, 9.027, 13.606], ["Ru", 4.591, 3.231, 13.844], ["Ru", 7.625, 8.421, 13.86], ["Ru", 2.032, 2.594, 14.076], ["Ru", 5.01, 7.824, 14.12], ["Ru", 9.135, 2.027, 14.322], ["Ru", 2.391, 7.222, 14.345], ["Ru", 9.519, 6.631, 14.606], ["Ru", 6.528, 1.395, 14.654], ["Ru", 3.889, 0.836, 14.863], ["Ru", 6.883, 6.055, 14.91], ["Ru", 1.269, 0.237, 15.083], ["Ru", 4.258, 5.454, 15.199], ["Ru", 8.749, 10.275, 15.371], ["Ru", 1.651, 4.854, 15.395]], "upper_crystal": {"fills_the_heights_above_A": 15.531, "vectors_A": [[-9.7382, 0.0, 0.0], [-0.3638, -10.6345, 0.0], [-2.6212, -0.5951, 0.2604]], "atoms_A": [["Ru", 1.643, 4.858, 15.423], ["Ru", 2.02, 2.616, 14.077]]}}, "run_times": ["relaxations of the guest in the boundary's holes, on the learned potential PET-MAD (234 atoms): 521 s on 32 vCPUs (Intel Xeon).", "r²SCAN relaxation of the boundary with its guest, in our DFT code (234 atoms): 24 s on one H200.", "r²SCAN single points of the grains' perfect crystals, in our DFT code, 2 runs (2 atoms): 8 to 21 s each on one H200.", "r²SCAN relaxation of the clean boundary, in our DFT code (232 atoms): 12 s on one H200.", "relaxations of the guest in the perfect crystal's holes, on the learned potential PET-MAD (145 atoms): 95 s on 16 vCPUs (Intel Xeon).", "r²SCAN relaxation of the guest in the perfect crystal, in our DFT code, 3 runs (144 to 145 atoms): 184 to 344 s each on 16 vCPUs (AMD EPYC).", "r²SCAN single point of the perfect supercell, in our DFT code (144 atoms): 56 s on 16 vCPUs (AMD EPYC).", "r²SCAN single point of the guest in the perfect crystal, in our DFT code (145 atoms): 90 s on one H200.", "r²SCAN single point of the perfect supercell, in our DFT code (144 atoms): 72 s on one H200.", "PBEsol relaxation of the bulk, in our DFT code (2 atoms): 8 s on 16 vCPUs (AMD EPYC).", "PBEsol single point of the guest in the perfect crystal, in our DFT code (145 atoms): 56 s on one H200.", "PBEsol single point of the perfect supercell, in our DFT code (144 atoms): 40 s on one H200.", "RPBE relaxation of the bulk, in our DFT code (2 atoms): 9 s on 16 vCPUs (AMD EPYC).", "RPBE single point of the guest in the perfect crystal, in our DFT code (145 atoms): 57 s on one H200.", "RPBE single point of the perfect supercell, in our DFT code (144 atoms): 44 s on one H200.", "r²SCAN single point of the bicrystal with its guests, in our DFT code (234 atoms): 187 s on one H200.", "PBEsol single point of the bicrystal with its guests, in our DFT code (234 atoms): 97 s on one H200.", "PBEsol single points of the grains' perfect crystals, in our DFT code (2 atoms): 9 s on one H200.", "RPBE single point of the bicrystal with its guests, in our DFT code (234 atoms): 54 s on one H200.", "RPBE single points of the grains' perfect crystals, in our DFT code (2 atoms): 10 s on one H200.", "r²SCAN single point of the bicrystal, in our DFT code (232 atoms): 176 s on one H200.", "PBEsol single point of the bicrystal, in our DFT code (232 atoms): 81 s on one H200.", "RPBE single point of the bicrystal, in our DFT code (232 atoms): 50 s on one H200.", "r²SCAN transmission in our DFT code, 2 runs (349 to 350 atoms): 325 to 327 s each on one H200.", "PBEsol transmission in our DFT code, 2 runs (349 to 350 atoms): 294 to 302 s each on one H200.", "LAK transmission in our DFT code, 2 runs (349 to 350 atoms): 375 to 408 s each on one H200.", "r²SCAN relaxation of the boundary with its guests taken out again, in our DFT code (232 atoms): 20 s on one H200."]}